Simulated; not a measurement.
{"formula": "CsW3Cl9", "space_group": "P-3", "property": "Bader charges", "method": {"name": "r²SCAN+U+rVV10 (U = 3 eV on W), with Bader's analysis of the density", "program": "our DFT code", "known_error": "In our tests on over 100 crystals, our DFT code's and VASP's mean charges of an element differed by 0.01 e in the median, and by about 0.3 e at most, in perchlorates, where our DFT code's match a calculation with all the electrons."}, "notes": ["Sites are numbered by element in the order of the structure's list, and are given only where an element's atoms differ by 0.05 e or more.", "A Bader charge is not an oxidation state: in a salt it's usually smaller, and in an alloy it also counts how the atoms share the space.", "Our own script averages the atoms' charges, and gives any maximum of the density on a bond between two like atoms of a non-metal or metalloid to those atoms.", "The values leave out spin–orbit coupling.", "The remaining notes are on the crystal's structure and ground state.", "The magnetic orders were compared without spin–orbit coupling, which is strong on W, and can change which is lowest.", "r²SCAN+U+rVV10 can choose the wrong magnetic order, or give one to a crystal that really has none."], "caution": "The crystal's structure or ground state is in some doubt; see the notes after the results.", "values": {"mean_charges_e": {"Cs": 0.89, "W": 1.47, "Cl": -0.59}, "charges_of_unlike_sites_e": {"Cl1": -0.58, "Cl2": -0.62, "Cl3": -0.57}, "mean_basin_volumes_Å3": {"Cs": 36.2, "W": 14.7, "Cl": 27.2}}, "structure": {"cell": {"a": 9.34, "c": 8.594}, "sites": [["Cs", "2d", "1/3", "2/3", 0.1214], ["W", "6g", 0.0375, 0.2086, 0.6468], ["Cl", "6g", 0.0407, 0.2287, 0.1749], ["Cl", "6g", 0.0767, 0.4359, 0.8091], ["Cl", "6g", 0.1472, 0.7283, 0.4999]], "relaxed_in": "r²SCAN+U+rVV10 (U = 3 eV on W)", "starting_structure": "a calculated one from the Materials Project"}, "ground_state": {"method": "r²SCAN+U+rVV10", "program": "our DFT code", "energy_above_hull_meV_per_atom": 134, "magnetic_order": "ferrimagnetic"}, "notes_on_the_results": {"notes": ["The remaining notes are on the crystal's structure and ground state.", "The lowest calculated mixture of competing phases rests on the fitted energy of W, with which that metal's compounds are usually off by 0.1 eV for each of its atoms, and seldom by over 0.3. Alloys and other metal-rich compounds of W are left out in r²SCAN+U+rVV10, and one of them might lower the mixture.", "Its opposed W moments are equal, as in an antiferromagnet, and it counts as ferrimagnetic only because the cell that was calculated lacks the symmetry that relates their sites in the structure that is given.", "In its magnetic order, a distortion shifts atoms by up to 0.08 Å, which is averaged out in the structure that is given.", "The gap in r²SCAN+U+rVV10 may be too narrow, but a U on Mo or W can also open a gap in a crystal that is really a metal.", "A U works against bonds between atoms of Mo or W, and favours moments in their place: in our tests with r²SCAN, it removed the pairs of MoO₂'s measured structure, and took the real La₂Mo₂O₇ from 9 to 67 meV per atom above the hull. Here such atoms have moments and lie near enough to bond, so those moments, the structure and any gap may be false, and the crystal may seem more stable than it is."]}, "run_times": {"this_property": ["Our DFT code, r²SCAN+U+rVV10 single point with Bader charges (26 atoms, 64 k-points, spin-polarised): 3.0 min on 16 vCPUs (AMD EPYC)."]}}